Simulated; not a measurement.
{"formula": "Li2BeF4", "space_group": "R-3", "property": "an error bar on a formation energy", "method": {"name": "BEEF-vdW's ensemble, starting from the crystal as relaxed in r²SCAN", "program": "VASP 6.6.1", "settings": {"compare": "elements"}, "run_in": "BEEF-vdW", "as_run": ["Energies in BEEF-vdW, by VASP. Each spread is one standard deviation over its ensemble of functionals, with the structures and densities held.", "The crystal was relaxed again in BEEF-vdW, and its volume grew by 7.3%."], "by_quantity": ["formation energy: BEEF-vdW, with its ensemble's spread"], "in_general": "The crystal, its elements and competing phases are relaxed in BEEF-vdW, which has an ensemble of variants (Wellendorff et al., 2012). All variants are GGAs with the same dispersion, so their spread misses shared errors. Of our 124 nonmagnetic compounds, 65% had a measured enthalpy within one spread. BEEF-vdW's formation enthalpies averaged 0.18 eV per atom too shallow for insulators, 0.12 for carbides, nitrides and borides, and about right for intermetallics. VASP gives the energies, their parts, forces and stresses, and ASE makes the ensemble's members from the parts. Our own scripts step the structures to their minima, take differences between phases, and work out the members' spread and shares."}, "notes": ["Energies in BEEF-vdW, by VASP. Each spread is one standard deviation over its ensemble of functionals, with the structures and densities held.", "It wasn't set against any competing phase."], "values": {"formation_energy_in_BEEF-vdW_in_eV_per_atom": -3.249, "spread_of_the_formation_energy_over_BEEF-vdW's_ensemble_in_eV_per_atom": 0.248}, "structure": {"cell": {"a": 13.257, "c": 8.856}, "sites": [["Li", "18f", 0.0168, 0.2078, 0.0851], ["Li", "18f", 0.0209, 0.2148, 0.4183], ["Be", "18f", 0.0157, 0.2122, 0.7504], ["F", "18f", 0.0057, 0.3237, 0.7512], ["F", "18f", 0.0762, 0.2046, 0.8963], ["F", "18f", 0.0827, 0.21, 0.6067], ["F", "18f", 0.1055, 0.2158, 0.2521]], "relaxed_in": "r²SCAN", "starting_structure": "a measured one from the Crystallography Open Database"}, "notes_on_the_results": {"notes": ["The crystal was relaxed again in BEEF-vdW, and its volume grew by 7.3%.", "Formation energy: −3.249 eV per atom, with a spread of 0.248, from bcc Li (space group Im-3m), hcp Be (space group P6_3/mmc) and F₂ molecules."], "on_the_method": {"uncertainty_of_the_calculation": {"formation energy": "0.25 eV per atom"}}}, "run_times": {"this_calculation": ["VASP, BEEF-vdW single point, 2 runs (42 atoms): 85 s (3×3×3 k-mesh, light settings) and 2.2 min (54 k-points) on 32 vCPUs (AMD EPYC).", "The learned potential PET-OMat, finite-difference Hessian to precondition DFT's relaxation (42 atoms): 11 s on 4 vCPUs (AMD EPYC).", "VASP, BEEF-vdW relaxation (42 atoms, 3×3×3 k-mesh, 9 steps): 12 min on 32 vCPUs (AMD EPYC).", "VASP, BEEF-vdW single point with its error ensemble (42 atoms, 54 k-points): 2.2 min on 32 vCPUs (AMD EPYC).", "VASP, BEEF-vdW single point with its error ensemble, 3 runs: from 11 s (1 atom, 18×18×18 k-mesh) to 3.0 min (2 atoms, 1 k-point) on 16 vCPUs, summing to 3.4 min.", "Together these used 10 vCPU-hours."]}}